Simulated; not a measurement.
{"formula": "K2SrThTe4", "space_group": "P2/m", "property": "spin–orbit splittings at the band edges", "method": {"name": "r²SCAN with spin–orbit coupling", "program": "dft", "known_error": "In our tests on 11 semiconductors with no atom heavier than tellurium, r²SCAN's split-off energies were typically 5% under the measured ones (in Carrier and Wei, arXiv:cond-mat/0403409), while its gaps are usually too narrow, and its spin splittings have had only one test against measurement (Sakano et al., arXiv:1205.3005)."}, "notes": ["The bands, and so the gap, were made self-consistent with spin–orbit coupling, with no atom moved.", "The crystal has an inversion, which with time reversal keeps every level twofold, so no band's spins are split.", "The remaining notes are on the crystal's structure and ground state.", "The gap in r²SCAN+rVV10 is typically 20 to 30% too narrow, by our tests.", "With spin–orbit coupling a gap in r²SCAN+rVV10 is usually too narrow, so it needn't be nearer the real one than the gap without."], "values": {"r²SCAN_gap_without_the_coupling_eV": 1.71, "r²SCAN_gap_with_the_coupling_eV": 1.53, "valence_top_at": "Γ", "conduction_bottom_at": "Γ", "valence_spin_splitting_meV": 0, "valence_spin_splitting_coefficient_α_eV_Å": 0, "conduction_spin_splitting_meV": 0, "conduction_spin_splitting_coefficient_α_eV_Å": 0}, "structure": {"cell": {"a": 8.111, "b": 4.674, "c": 8.499, "beta": 108.22}, "sites": [["K", "1a", 0, 0, 0], ["K", "1e", 0.5, 0.5, 0], ["Sr", "1f", 0, 0.5, 0.5], ["Th", "1g", 0.5, 0, 0.5], ["Te", "2m", 0.2577, 0, 0.7208], ["Te", "2n", 0.2741, 0.5, 0.2818]], "relaxed_in": "r²SCAN+rVV10", "starting_structure": "a calculated one from the Alexandria database"}, "ground_state": {"method": "r²SCAN+rVV10", "program": "dft", "energy_above_hull_meV_per_atom": 9, "magnetic_order": "none"}, "notes_on_the_results": {"notes": ["Without the coupling, the valence edge at Γ has three levels within 279 meV. With it, the second pair of levels there lies 181 meV lower than the first, and the third 775 meV lower. The closest fit to one threefold level has a split-off energy of 656 meV. That doesn't count as a value, since without the coupling another level lies 577 meV lower, and the coupling here may be strong enough to mingle the two.", "Without the coupling, the conduction edge isn't a threefold level that lies clear of the other bands, so it gets no split-off energy."]}, "run_times": {"this_property": ["r²SCAN single point, 2 runs (8 atoms): 19 s (32 k-points) and 43 s (120 k-points) on 4 vCPUs (Intel Xeon).", "r²SCAN single point with band energies (8 atoms, 32 k-points, bands at 88 k-points): 17 s on 16 vCPUs (Intel Xeon).", "r²SCAN single point with band energies (8 atoms, 32 k-points, bands at 12 k-points): 13 s on 4 vCPUs (Intel Xeon).", "r²SCAN+SOC single point with band energies (8 atoms, 32 k-points, with a search for the band edges over many further k-points): 14 s on 16 vCPUs (Intel Xeon).", "Together these used 13 vCPU-minutes."]}}